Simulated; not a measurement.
{"formula": "BaIrGe2", "space_group": "Cmcm", "property": "optical response and colour of a metal", "method": {"name": "r²SCAN", "program": "dft", "known_error": "In our tests on 21 metals, its reflectance near 633 nm missed the measured one by 4 percentage points in the median, but by 19 to 28 in copper, TiN and AuAl₂, and in an earlier test by 38 in VN."}, "notes": ["The spectrum is that of independent particles, without local fields or spin–orbit coupling. The free electrons' damping isn't calculated, but taken as 0.1 eV. The transitions between bands are smeared by 0.1 eV, and their lifetimes, which would smooth peaks and dips, are left out.", "A reflectance is a flat surface's at normal incidence, and the colour is that of its mirror reflection in daylight. They and ε are means over polarisations. The film is free-standing and has that mean ε, and the sunlight is AM1.5G. The sphere is far smaller than the wavelength, and a value for a range is a mean over photon energy. The dip is the lowest clear local minimum from 390 to 750 nm, and its place is only rough.", "The lowest plasmon is taken as the first energy at which ε₁ rises through zero with an ε₂ under 2, or under 5 if that zero is sharp. The strongest peak of energy loss can lie far higher. Over 8 eV ε₁ often grazes zero, so the plasmon can be many eV wide, and another zero could have counted. Its energy hasn't been tested against measurement."], "caution": "The crystal's structure or ground state is in some doubt; see the notes after the results.", "values": {"unscreened_plasma_energy_of_free_electrons_eV": 3.85, "least_unscreened_plasma_energy_over_polarisations_eV": 2.2, "polarisation_of_plasmon_and_onset": "along c", "lowest_plasmon_eV": 12.11, "interband_onset_eV": null, "reflectance_percent": {"450 nm": 37, "550 nm": 47, "633 nm": 50, "650 nm": 51}, "permittivity_at_633_nm": {"ε1": -2.0, "ε2": 14}, "dip_in_reflectance": {"wavelength_nm": 400, "reflectance_percent": 34}, "interband_ε2": {"0.5 eV": 37, "0.75 eV": 31, "1 eV": 33, "1.25 eV": 25, "1.5 eV": 19, "2 eV": 14, "3 eV": 8.0, "5 eV": 7.4}, "plasmonic_quality_−ε1/ε2_at_633_nm": 0.14, "colour_CIELAB": {"L*": 74, "a*": 0, "b*": 11, "C*": 11}, "sunlight_absorbed_by_an_opaque_piece_percent": 46, "daylight_through_a_10_nm_film_percent": 36, "width_of_hyperbolic_range_eV": 0.0, "absorption_of_a_small_sphere_in_water_um2_per_um3": {"400 to 700 nm": 22, "700 to 1350 nm": 7.2}, "mean_interband_ε2_from_800_to_2500_nm": 28}, "structure": {"cell": {"a": 4.729, "b": 17.648, "c": 4.385}, "sites": [["Ba", "4c", 0, 0.1057, 0.25], ["Ir", "4c", 0, 0.3164, 0.25], ["Ge", "4c", 0, 0.4565, 0.25], ["Ge", "4c", 0, 0.7513, 0.25]], "relaxed_in": "r²SCAN", "starting_structure": "a calculated one from the Open Quantum Materials Database"}, "ground_state": {"method": "r²SCAN", "program": "dft", "energy_above_hull_meV_per_atom": 82, "magnetic_order": "none"}, "notes_on_the_results": {"notes": ["The free electrons' plasma energy is 3.85 eV (3.5 along a, 2.2 along b and 5.3 along c). The plasmon is given for light polarised along c, where the crystal conducts best. That polarisation's ε₁ first rises through zero at 2.43 eV, but with an ε₂ of 10 that is too damped to count as a plasmon. The lowest zero that is sharp, or has little loss, is the plasmon at 12.11 eV.", "For light polarised along c, the ε₂ of the transitions between bands is already over 1 at 0.3 eV, the lowest energy that is looked at, so no onset is given. A clear window, in which it stays under 1 just above the plasmon, is looked for only where the plasmon lies under 5 eV.", "At 633 nm, by axis, ε is −0.03 + 11i along a, −3.7 + 16i along b and −2.3 + 15i along c. Depending on the polarisation, it reflects 44% along a, 55% along b and 53% along c, a contrast of 11 points.", "The absorption of a small sphere of it in water has no strong, clear peak between 0.5 and 5 eV, but rises to 48 μm² per μm³ by 5 eV. The sphere's plasmon needs ε₁ near −3.5 and a small ε₂.", "From 3.43 eV to 4.50 eV, ε₁ is negative for one polarisation and positive for another, and that is the widest of several such stretches. But to count as hyperbolic it has to be larger in size than ε₂ in both, and no such range is 0.05 eV wide. Within that stretch it comes nearest at 3.80 eV, where ε is 5.0 + 7.3i along a, −1.5 + 11i along b and −2.4 + 8.8i along c.", "The remaining notes are on the crystal's structure and ground state.", "Another structure of this formula, one from Alexandria in space group Cmcm too but with its atoms arranged differently, lies 19 meV per atom below the crystal."]}, "run_times": {"this_property": ["r²SCAN single point with independent-particle optics (8 atoms, 320 k-points, 160-point k-mesh for the optics, 130 bands, k·p interpolation between the k-points): 1.7 min on 4 vCPUs (Intel Xeon)."]}}